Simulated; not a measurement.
{"formula": "Hf2CoSn2", "space_group": "C2/m", "property": "magnetic ground state among collinear orders", "method": {"name": "r²SCAN", "program": "dft", "known_error": "On metals of V to Ni other than oxides and halides in our tests, it told rightly whether a magnet has a net moment or is an antiferromagnet in 82 of 96, made strong magnets' net moments 14% too large on average, and gave moments to 13 of 22 that have no magnetic order. Its competing phases and elements may have used any of our builds. Put on one zero, their energies agreed within 0.13 meV per atom in nine of ten, but about one magnetic run in fifty ended in another state."}, "notes": ["The moments are spins alone, and a site's is that within a sphere whose radius is about 0.4 of its atom's shortest bond.", "The values with spin–orbit coupling rest on a further run, with no atom moved and the spins started along c. All the others leave it out.", "r²SCAN puts the magnetic metals Cr, Fe and Co too low in energy beside many of their compounds, so one that has been made can seem unstable, most of all where that element is among its competing phases.", "Plain r²SCAN's moments in the antiferromagnetic metals that we tested were about right where the measured ones are large, but 1 to 2 μB too high where those are about 2 μB or less. Plain r²SCAN also gives moments, small or large, to many metals that have no magnetic order."], "caution": "Some of these results are doubtful; see the notes after them.", "values": {"magnetic_order": "antiferromagnetic", "kind_of_order_is_decided_in_this_method": true, "net_moment_μB_per_formula_unit": 0.0, "site_moments_μB": {"Co": [1.02, -1.02]}, "with_spin_orbit": {"sizes_of_spin_moments_μB": {"Co": 1.01}}, "without_it_on_the_same_k_points": {"sizes_of_spin_moments_μB": {"Co": 1.01}}, "list_of_orders": [{"order": "the ground state's order (spins opposed in all of the Co–Co pairs at 4.04 Å, half at 4.19 Å, 3/5 at 5.53 Å and none at 6.00 Å)", "energy_meV_per_magnetic_atom": -19.2}, {"order": "spins opposed in all of the Co–Co pairs at 4.04 Å, half at 4.19 Å, 2/5 at 5.53 Å and none at 6.00 Å", "energy_meV_per_magnetic_atom": -18.3}, {"order": "spins opposed in none of the Co–Co pairs at 4.04 Å, all at 4.19 Å, 4/5 at 5.53 Å and all at 6.00 Å", "energy_meV_per_magnetic_atom": -15.3}, {"order": "spins opposed in all of the Co–Co pairs at 4.04 Å, half at 4.19 Å, 3/5 at 5.53 Å and all at 6.00 Å", "energy_meV_per_magnetic_atom": -11.6}, {"order": "parallel spins (0.7 μB on Co)", "energy_meV_per_magnetic_atom": 0}]}, "structure": {"cell": {"a": 10.303, "b": 4.032, "c": 10.542, "beta": 116.36}, "sites": [["Hf", "4i", 0.0207, 0, 0.1769], ["Hf", "4i", 0.1795, 0, 0.6349], ["Co", "4i", 0.2951, 0, 0.1892], ["Sn", "4i", 0.341, 0, 0.9544], ["Sn", "4i", 0.4462, 0, 0.6085]], "relaxed_in": "r²SCAN", "starting_structure": "a calculated one from the Alexandria database"}, "ground_state": {"method": "r²SCAN", "program": "dft", "energy_above_hull_meV_per_atom": 91}, "notes_on_the_results": {"notes": ["By their coarse meshes of k-points, the list's energies can be several meV off.", "Spins are opposed in all of the Co–Co pairs at 4.03 Å and in half at 4.19 Å. The spins form (110) layers 1.5 to 2.2 Å apart, two up and two down.", "This is the lowest state found from 13 collinear starts. The list's distances and energies, per Co, are from rougher runs with fewer k-points, on the structure relaxed from parallel spins. With the two compared states relaxed and with the full k-points, this state lies 21 meV per Co below parallel spins. The list leaves out further states, from −10.0 up."]}}